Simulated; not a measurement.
{"formula": "CaZnO2", "space_group": "P3_121", "property": "large polarons", "method": {"name": "r²SCAN, by Fröhlich's model and Feynman's solution of it, from the band masses, the Born charges and the vibrations at Γ", "program": "dft", "known_error": "In our tests on six simple semiconductors and halides, the electrons' coupling lay within 20% of the value that follows from measurements in five (listed by Devreese, arXiv:cond-mat/0004497) and was half of it in CuCl (whose measured phonon we took from memory), and holes, edges of d or f bands and compounds of Pb, Bi or Po weren't tested."}, "notes": ["Masses are in electron masses, at the polar phonons' energy from each band edge, and α is the Fröhlich coupling. The model leaves out short-range forces, which can trap a carrier whatever its α.", "Here k is in the reciprocal vectors of the cell that is given.", "The remaining notes are on the crystal's structure and ground state.", "The gap in r²SCAN is typically 20 to 30% too narrow, by our tests."], "caution": "Some of these results are doubtful; see the notes after them.", "values": {"electron_frohlich_coupling": null, "electron_polaron_binding_meV": null, "electron_polaron_mass_m_e": null, "hole_frohlich_coupling": null, "hole_polaron_binding_meV": null, "hole_polaron_mass_m_e": null, "mean_longitudinal_polar_phonon_meV": null}, "structure": {"cell": {"a": 5.466, "c": 6.373}, "sites": [["Ca", "3a", 0.355, 0, "1/3"], ["Zn", "3b", 0.395, 0, "5/6"], ["O", "6c", 0.0662, 0.6669, 0.9332]], "relaxed_in": "r²SCAN", "starting_structure": "a calculated one from the Alexandria database"}, "ground_state": {"method": "r²SCAN", "program": "dft", "energy_above_hull_meV_per_atom": 92, "magnetic_order": "none"}, "notes_on_the_results": {"notes": ["A polar vibration is so soft that the coupling depends on small errors in the forces. The lowest polar one lies at 24 cm⁻¹, and its kinetic energy is 46% Ca, 29% O and 25% Zn. Adding (2.5 meV)² to the square of each vibration's energy changes the coupling by more than our limit of 8%.", "ε∞ is 3.63 and ε₀ is too large to be sure of, and 1/ε∞ − 1/ε₀, as a mean over directions, is 0.246. The longitudinal polar modes that screen most lie between 6 and 78 meV. One mean stands for them only roughly. Of all this, only ε∞ counts as a value.", "Electrons, at Γ: the conductivity mass is 0.40, and α uses ⟨√m⟩² = 0.40. Summed over the polar modes, α is 3.79, and with a mean phonon of 31 meV the length √(ħ/2mω) is 17.6 Å. The polaron is bound by 123 meV, and its mass is 0.94. None of these numbers for the electrons counts as a value, since they rest on that soft vibration.", "Holes, at a point near k = (0, 0, 0.05): the conductivity mass is 5.4, and α uses ⟨√m⟩² = 5.0, over 2 bands. Summed over the polar modes, α is 13.35, and with a mean phonon of 31 meV the length √(ħ/2mω) is 5.0 Å. The polaron is bound by 671 meV, and its mass is 2700. The bands' mixing, which is left out, would make the polaron heavier. By direction and band, the masses run from about 2.3 to 9.0 or more, so one mass stands for them only roughly. The polaron's binding and mass are unsure, since so strongly coupled a carrier may well trap itself and hop, which a large polaron's model doesn't describe. None of these numbers for the holes counts as a value, since they rest on that soft vibration.", "The stiffness against its softest strain is too small, or too uncertain, to tell whether the structure is mechanically stable.", "The remaining notes are on the crystal's structure and ground state.", "Another structure of this formula, one built by analogy with a form of SrZnO₂, in space group Pnma, lies 58 meV per atom below the crystal."]}, "run_times": {"this_property": ["r²SCAN DFPT Γ-point phonons, permittivity and Born charges with their ground state (12 atoms, 5×5×5 k-mesh, further k-points of its own for the field's response): 44 s on 16 vCPUs (Intel Xeon).", "r²SCAN single point with band energies, 3 runs (12 atoms, 72 k-points): from 6 s (bands at 1 k-point) to 13 s (bands at 71 k-points) on 4 vCPUs (AMD EPYC), summing to 30 s.", "Together these used 14 vCPU-minutes."]}}